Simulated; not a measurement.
{"formula": "Ba2AgNpSe5", "space_group": "Cmc2_1", "property": "orbital make-up of the electronic states", "method": {"name": "r²SCAN+rVV10, with Löwdin's projections of the states", "program": "our DFT code", "known_error": "In our tests on 61 crystals, our DFT code and VASP agreed within 0.05 eV on a centre and 1 point on a share nine times in ten, but another choice of orbitals often changes a share by 10 to 60% of itself, and typically moves a centre by 0.1 eV, or by 0.3 for an early metal's d and 0.7 for a metal's p."}, "notes": ["Our DFT code projects the states on free atoms' orbitals, made orthogonal by Löwdin's method, and our own script averages over energy, so counts and shares are approximate.", "A shell's centre is the mean energy of the middle 80% of its filled states, over all its element's atoms, and its marks are the means around their 10% and 90% points. Its count includes its share of the bonds, so a formally empty shell has one too.", "Energies are from the valence-band top, and states are counted down to −12 eV, or −17 for Ba 5p, Np 6d and Se 4p. A shell may have gaps between its marks, so its centre is a mean and needn't be a level. Weight in a distant band can pull a mark far out, and the centre too.", "In reality the 5f states of Np are much changed by spin–orbit coupling and by correlation, which are left out, so their figures are only a rough guide.", "The shares of the highest filled and the lowest empty state are means over any states that are degenerate with them. Those within 0.3 eV can differ, since a flatter band nearby can outweigh that state.", "The rest of the states lies in shells that aren't named, such as most elements' outer s, or in no orbital, as between the atoms. Most metals' empty p shells aren't projected on, so their neighbours' counts and shares take in part of that weight.", "The empty d shell of Ba is projected on for the shares, and not for the counts.", "The d shells of Ba and Np are wide enough to take in part of the neighbours' states, so their weight in the filled states can be too high.", "These states are calculated without spin–orbit coupling, which would split Ba 5p and Se 4p.", "The remaining notes are on the crystal's structure and ground state.", "A partly filled 5f shell has several states in r²SCAN, and a calculation can end in one that is up to 0.1 eV per atom above the lowest, with another gap and another ranking of the magnetic orders.", "The ground state's moments on neptunium are the spins alone, without the orbital moments that spin–orbit coupling brings. The real moments on neptunium, and their order, may be quite different, or they may vanish.", "r²SCAN puts the filled 5f levels of neptunium too high and the empty ones too low, so the real gap may be much wider than r²SCAN's.", "r²SCAN+rVV10 can choose the wrong magnetic order, or give one to a crystal that really has none."], "caution": "The crystal's structure or ground state is in some doubt; see the notes after the results.", "structure": {"cell": {"a": 4.311, "b": 18.437, "c": 13.139}, "sites": [["Ag", "4a", 0, 0.0606, 0], ["Ba", "4a", 0, 0.3796, 0.1136], ["Ba", "4a", 0, 0.3856, 0.74], ["Np", "4a", 0, 0.2994, 0.4165], ["Se", "4a", 0, 0.003, 0.6731], ["Se", "4a", 0, 0.152, 0.4254], ["Se", "4a", 0, 0.1999, 0.0619], ["Se", "4a", 0, 0.2059, 0.7759], ["Se", "4a", 0, 0.4441, 0.3887]], "relaxed_in": "r²SCAN+rVV10", "starting_structure": "a calculated one from the Alexandria database"}, "values": {"filled_shells": {"Ag 4d": {"electrons_per_atom": 9.7, "centre_eV": -3.75, "lower_mark_eV": -4.4, "upper_mark_eV": -1.6}, "Ba 5p": {"electrons_per_atom": 6.0, "centre_eV": -12.52, "lower_mark_eV": -13.2, "upper_mark_eV": -11.4}, "Np 6d": {"electrons_per_atom": 2.5, "centre_eV": null, "lower_mark_eV": null, "upper_mark_eV": -1.5}, "Np 5f": {"electrons_per_atom": 4.0, "centre_eV": -1.22, "lower_mark_eV": -2.1, "upper_mark_eV": -0.5}, "Se 4p": {"electrons_per_atom": 4.8, "centre_eV": -2.04, "lower_mark_eV": -3.9, "upper_mark_eV": -0.7}}, "shares_within_0.3_eV_of_the_valence_band_top_percent": {"Se 4p": 57, "Np 5f": 21, "Ag 4d": 12, "Ba 5d": 4, "Np 6d": 3, "the rest": 3}, "shares_within_0.3_eV_of_the_conduction_band_bottom_percent": {"Np 5f": 57, "Se 4p": 34, "Ag 4d": 3, "Ba 5d": 2, "Np 6d": 1, "the rest": 3}, "shares_of_the_highest_filled_state_percent": {"Se 4p": 57, "Np 5f": 20, "Ag 4d": 13, "Np 6d": 5, "Ba 5d": 4, "the rest": 1}, "shares_of_the_lowest_empty_state_percent": {"Np 5f": 55, "Se 4p": 36, "Ba 5d": 4, "Ag 4d": 2, "Np 6d": 1, "the rest": 3}}, "ground_state": {"method": "r²SCAN+rVV10", "program": "our DFT code", "energy_above_hull_meV_per_atom": 43, "magnetic_order": "antiferromagnetic"}, "notes_on_the_results": {"notes": ["Part of Np 6d lies far down, among the s bands, which pull its lower mark down to −12.5 eV, and can pull its centre too, which comes out at −4.10 eV, so neither is given as a value.", "The highest energy at which Ba 5p holds most of the states is −12.31 eV, with no empty range between that and the next filled states.", "The remaining notes are on the crystal's structure and ground state.", "The ground state's band edges weren't searched for again with spin–orbit coupling, so its gap with that may be too wide."]}, "run_times": {"this_property": ["Our DFT code, r²SCAN+rVV10 single point with density of states, 2 runs (18 atoms, 147 k-points, 845-point k-mesh for the density of states, spin-polarised): 15 to 17 min each on 16 vCPUs (Intel Xeon).", "Of these, the runs added for the analysis of the shells (methods run: r²SCAN+rVV10) used 4.1 vCPU-hours.", "Of these, the runs added for the analysis of the band edges (methods run: r²SCAN+rVV10) used 4.6 vCPU-hours.", "A calculation may also rest on runs that weren't added for it."]}}